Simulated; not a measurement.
{"formula": "Cr6GaAl", "space_group": "Pm-3", "property": "lattice thermal conductivity", "of": {"temperature_K": 300}, "method": {"name": "the phonons' Boltzmann equation with three-phonon, four-phonon and isotope scattering but none by electrons or spins, and wave-like tunnelling between branches, on forces from r²SCAN", "program": "The DFT code, phono3py 4.13 and FourPhonon 1.3, with our own scripts for the force constants", "known_error": "Our test against measurement left out runs that failed such a check."}, "notes": ["Ga and Al are ordered here on sites with like surroundings, over which a real sample may mix them at random. The conductivity is the ordered model's. Scattering by disorder is left out, so the disordered alloy's may be several times lower, above all where it mixes unlike masses.", "The supercells' electrons are smeared by 0.2 eV, which weakens any anomaly that comes from the Fermi surface.", "Wavevectors q are in the reciprocal axes of the conventional cell.", "The remaining notes are on the crystal's structure and ground state.", "r²SCAN puts the magnetic metals Cr, Fe and Co too low in energy beside many of their compounds, so one that has been made can seem unstable, most of all where that element is among its competing phases.", "r²SCAN can give a metal moments that are too large, or that the real one lacks, and can choose the wrong order.", "r²SCAN's large moments on Cr made several metals' volumes over 5% too large in our tests."], "caution": "Some of these results are doubtful; see the notes after them.", "structure": {"cell": {"a": 4.869}, "sites": [["Cr", "6f", 0.2503, 0, 0.5], ["Ga", "1a", 0, 0, 0], ["Al", "1b", 0.5, 0.5, 0.5]], "relaxed_in": "r²SCAN", "starting_structure": "a guess, made by putting other elements into another crystal's structure, and relaxing or resizing it with learned potentials"}, "values": {"conductivity_W_per_m_K": null}, "ground_state": {"method": "r²SCAN", "program": "dft", "energy_above_hull_meV_per_atom": 106, "magnetic_order": "antiferromagnetic"}, "notes_on_the_results": {"notes": ["The conductivity isn't settled, since the fitted force constants miss the harmonic forces by 21.0%, where the limit is 15%. That is a failure of the fit, which in a magnet or a metal can come of the electrons changing their state as the atoms move.", "The fitted force constants miss the cubic forces by 42.2%, where the limit is 25%. That is a failure of the fit, which in a magnet or a metal can come of the electrons changing their state as the atoms move. The solution itself came to 11.3 W/(m K), as a mean over directions. That and the figures below may be far off, and count as no values. The force constants were fitted to the forces in 78 randomly displaced supercells, without the long-range forces of Born charges, which need a gap.", "The forces are those of the antiferromagnetic state that was calculated, at 0 K. Its spins then have less symmetry than the crystal, so the fit averages the force constants over their domains, and misses the harmonic forces by 21.0%. Heat that the spins carry is left out, and so is their scattering of phonons. That scattering would lower the lattice's part, above all where the spins are disordered. In r²SCAN the crystal has no gap, or one of under 0.1 eV. Heat that electrons carry, which is most of a good metal's, is left out, and so is their scattering of phonons. In our test, InAs, InSb and black phosphorus, whose calculated gaps are under 0.1 eV, came within 13% of their measured conductivities. Cu, TiC and θ-TaN came within 15% of the lattice's part in published calculations that have that scattering, but W was 4 times as high. Al was about 2 to 3.5 times as high as published even without it. TiN, HfN, TaC and NbC, which were checked for their high values, were 4 to 9 times as high as published lattice parts.", "The heat capacity is 2.65 MJ/(m³ K). In displacements as large as classical thermal motion's, the cubic forces are 15% of the harmonic ones. The strongest bonds set that figure, which says little of a loosely held atom. Over all the modes, most of which carry little heat, the phonons' widths are on average 0.5% of their frequencies. Four-phonon collisions make 9% of the scattering of those that carry the heat.", "Half of the heat is carried by phonons below 105 cm⁻¹, and nine tenths below 187, in a spectrum that reaches 322 and whose widest gap runs from 258 to 305. Half is carried by free paths of over 25 nm, in modes that hold 3.7% of the heat capacity. Half is carried by phonons that are faster than 2.9 km/s, and half by those that live longer than 9.5 ps. These medians follow whichever modes still carry the heat, so more scattering can raise them.", "By frequency, in steps of 25 cm⁻¹ from zero, the shares of the heat are 3, 13, 11, 20, 19, 10, 11, 6 and 5%, with 2% above 225. By branch, counted from the lowest at each wavevector, the first 6 carry 20, 23, 26, 3, 6 and 3%, and the other 18 together 19%.", "These are the 8 modes with the largest shares of the heat on this mesh of 1,331 wavevectors, each with its number of equivalent wavevectors, its frequency, speed and lifetime, and their joint share: branch 3 at q = (1/11, 0, 0), ×6, 33 cm⁻¹, 5.3 km/s, 39 ps, 2.9%; branch 3 at q = (1/11, 1/11, 0), ×12, 45 cm⁻¹, 5.2 km/s, 22 ps, 2.7%; branch 3 at q = (2/11, 1/11, 1/11), ×24, 78 cm⁻¹, 4.9 km/s, 12 ps, 2.0%; branch 3 at q = (2/11, 2/11, 1/11), ×24, 94 cm⁻¹, 4.6 km/s, 14 ps, 1.9%; branch 2 at q = (1/11, 0, 0), ×6, 22 cm⁻¹, 3.4 km/s, 57 ps, 1.8%; branch 2 at q = (1/11, 1/11, 0), ×12, 32 cm⁻¹, 3.6 km/s, 27 ps, 1.6%; branch 1 at q = (1/11, 1/11, 0), ×12, 29 cm⁻¹, 3.3 km/s, 31 ps, 1.5%; branch 3 at q = (3/11, 1/11, 1/11), ×24, 105 cm⁻¹, 4.6 km/s, 11 ps, 1.5%. The modes nearest Γ also stand for the longer waves that the mesh misses, so their shares, and those of the lowest frequencies, depend on the mesh.", "It would be 11% higher without four-phonon scattering, 4% higher with one isotope of each element, and the same by relaxation times. Tunnelling between modes gives 2% of it, or 0.20 W/(m K), which is left out of the shares of the heat above. Our own correction for the longest sound waves, which phono3py's mesh samples poorly, gives 6% of the conductivity. In grains of 100 nm, whose walls scatter every phonon, it is 8.47 W/(m K), or 75% as much. Of the heat in those grains, tunnelling aside, half is carried below 112 cm⁻¹ and nine tenths below 198, and the lowest three branches carry 64%.", "By the fitted force constants, the lowest optical mode at Γ is 139 cm⁻¹, with 56% of its kinetic energy on Cr and 36% on Ga; and the lowest mode of the waves that double the cell, at X, is 94 cm⁻¹, moving the atoms mostly across the wavevector, with 61% of its kinetic energy on Cr and 39% on Ga. A mode can be low because its atoms are heavy, so these shares needn't show which atom is held most loosely.", "A separate calculation of its harmonic spectrum, by frozen waves, found no imaginary mode at its own wavevectors.", "The remaining notes are on the crystal's structure and ground state.", "In its magnetic order, a distortion strains the crystal by up to 0.4% and shifts atoms by up to 0.09 Å, which is averaged out in the structure that is given."]}, "run_times": {"this_property": ["Drawing of randomly displaced supercells: 1 s on 4 vCPUs (Intel Xeon).", "r²SCAN single point, 82 runs (spin-polarised): from 19 s (24 atoms, 48 k-points) to 3.9 min (40 atoms, 80 k-points) on 16 vCPUs, summing to 99 min.", "phono3py and FourPhonon, phonon Boltzmann transport with three-phonon scattering and randomly sampled four-phonon processes, after a fit of force constants to given forces (8 atoms, 1,331 three-phonon q-points): 86 s on 16 vCPUs (Intel Xeon).", "Together these used 27 vCPU-hours."]}}